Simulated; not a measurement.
{"formula": "Cu2WO4", "space_group": "P-1", "property": "point defect", "of": {"defect": "Ta on W's site", "site": ["W", "2i", 0.4913, 0.072, 0.8201]}, "method": {"name": "HSE06 supercell at one k-point, with the atoms held where r²SCAN left them after a search in PBEsol, and corrected for its size", "program": "VASP 6.6.1, with our DFT code for the band gap and the permittivities, and pydefect 0.10.1 for the correction", "known_error": "Only two deep acceptors' levels were checked, which were 0.06 and 0.13 eV deeper than measured; it binds localised holes less deeply than our study in r²SCAN, by up to 2 eV in the widest gaps."}, "notes": ["Where Ta has a partly filled d or f shell, its levels are less sure, since its structures and spins are r²SCAN's, and a hybrid too can misplace such a shell.", "Only the nearest neighbours are listed, so longer bonds may be left out.", "The remaining notes are on the crystal's structure and ground state.", "r²SCAN binds monovalent Cu in oxides too weakly against divalent Cu and the metal, by about 0.1 eV for each Cu atom in our test against measurement. So it makes Cu₂O unstable against CuO and Cu, though the real one is stable.", "r²SCAN puts Cu's and Ag's filled d levels too high, so such a compound's gap is typically 0.8 to 1.5 eV too narrow, and can close."], "caution": "Some of these results are doubtful; see the notes after them.", "structure": {"cell": {"a": 5.861, "b": 7.89, "c": 8.142, "alpha": 110.19, "beta": 95.1, "gamma": 93}, "sites": [["Cu", "1a", 0, 0, 0], ["Cu", "1b", 0, 0, 0.5], ["Cu", "2i", 0.1283, 0.3617, 0.0481], ["Cu", "2i", 0.143, 0.2423, 0.3368], ["Cu", "2i", 0.2193, 0.7041, 0.4013], ["W", "2i", 0.3475, 0.638, 0.7747], ["W", "2i", 0.4913, 0.072, 0.8201], ["O", "2i", 0.1341, 0.6645, 0.6025], ["O", "2i", 0.1389, 0.5415, 0.8754], ["O", "2i", 0.2493, 0.0652, 0.6696], ["O", "2i", 0.2801, 0.8215, 0.2472], ["O", "2i", 0.2921, 0.9226, 0.9488], ["O", "2i", 0.4196, 0.2871, 0.0086], ["O", "2i", 0.4342, 0.1735, 0.2867], ["O", "2i", 0.489, 0.4536, 0.658]], "relaxed_in": "r²SCAN", "starting_structure": "a calculated one from the Materials Project"}, "values": {"host_band_gap_eV": 2.34, "stable_charges": [0, -1], "further_charges_may_be_stable": true, "transition_levels": [{"charges": "0/-1", "above_valence_band_eV": 0.69, "below_conduction_band_eV": 1.65}]}, "ground_state": {"method": "r²SCAN", "program": "our DFT code", "energy_above_hull_meV_per_atom": 54, "magnetic_order": "none"}, "notes_on_the_results": {"notes": ["Charges from +1 to −1 were calculated, in a supercell of 84 atoms whose images lie 10.1 Å apart. There, at one mean-value k-point, away from Γ, VASP relaxed seven defect structures with PBEsol, and then, with r²SCAN, the best at each charge that the defect held. A relaxation stops, often at its first step in the second functional, once it is predicted to gain under 4 meV more in the first or 8 meV in the second, and that gain is counted. One that runs out of steps may have up to 50 meV left. The size correction (after Kumagai and Oba) uses a static permittivity of 10.8 to 12.5 by axis. Of two sites it is on the one that is lowest at a charge of −1, by 0.05 eV in PBEsol. Its other charges were started only there, and on another site its levels may differ.", "VASP then ran HSE06 on two of the defect's structures and on the perfect cell, with the atoms held. Those are the states that were stable in r²SCAN or might become so, and the hybrid hasn't tested any other charge. The valence-band top is the perfect cell's highest level, moved by r²SCAN's step from its k-point to the true top, and the gap of 2.3 eV is HSE06's by our DFT code. These values leave out spin–orbit coupling, which narrows the ground state's gap by 0.05 eV.", "As the Fermi level rises through the gap, the defect's charge goes from 0 to −1. (0/−1) lies 0.69 eV above the valence-band top and 1.65 eV below the conduction-band bottom. No positive state was found to be stable in the gap (but no starting structure put a second hole into the first one's distortion).", "Counting from the valence-band top, the study from r²SCAN's energies, in the same gap, has (0/−1) at 0.54 eV. That study's energy at a charge of 0 isn't plain r²SCAN's, whose self-interaction tends to spread a carrier. The trapped hole's energy is taken from its orbital, as calculated in the same structure without that carrier.", "At a charge of −1, it has 5 O at 1.83 to 2.23 Å, where W had 5 O at 1.77 to 2.16 Å. At a charge of 0, with one unpaired electron and 66% of the atoms' spin on two Cu, it has 5 O at 1.82 to 2.22 Å, where W had 5 O at 1.77 to 2.19 Å.", "At a charge of 0, HSE06 leaves a force of 1.0 eV/Å, net of any in the perfect cell, on an atom, so that state might gain up to some tenths of an eV by relaxing. With self-interaction taken out, the study in r²SCAN traps a hole 0.54 eV from the valence-band top, at a charge of 0. Methods can differ by half an eV or more on such a carrier, even on one structure.", "The remaining notes are on the crystal's structure and ground state.", "Learned potentials relaxed some other structures of this formula and put them higher, and DFT didn't calculate them, so one may still be lower."]}, "run_times": {"this_property": ["Our DFT code, r²SCAN single point (28 atoms, 36 k-points): 11 s on 16 vCPUs (AMD EPYC).", "Our DFT code, HSE06 single point with band energies (28 atoms, 48 k-points, bands at 4 k-points): 4.4 min on 32 vCPUs (AMD EPYC).", "Our DFT code, r²SCAN single point with band energies (28 atoms, 60 k-points, bands at 4 k-points): 11 s on 16 vCPUs (AMD EPYC).", "Our DFT code, r²SCAN DFPT Γ-point phonons, permittivity and Born charges with their ground state (28 atoms, 72 k-points, further k-points of its own for the field's response): 3.0 min on 16 vCPUs (AMD EPYC).", "pydefect, finite-size charge corrections, 15 runs: 2 to 5 s each on 4 vCPUs, summing to 45 s.", "Its runs, timed or not, include those on the perfect crystal, and the semilocal search for the defect's structures."]}}